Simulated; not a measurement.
{"formula": "Sr2PtHfO6", "space_group": "P2_1/c", "property": "surface energy and band edges", "of": {"face": "(0 0 1)", "terminations": ["Sr2O2, with 2 O at 1.77 Å beneath it as cut", "2 O, with PtHf at 0.24 Å beneath it as cut"]}, "method": {"name": "r²SCAN on a slab, with HSE06 for the band edges that are marked so", "program": "dft", "known_error": "In our tests on ten faces, ionisation energies were on average 0.4 eV off in HSE06 and 0.8 in r²SCAN, and up to 1.1 and 1.7 too low (MgO), and seven faces' affinities 0.3 and 0.4 eV off on average, and up to 0.9 and 1.2; the surface energy is untested."}, "notes": ["The band edges are the crystal's own, and leave out the face's states in the gap, which either side may hold.", "The cut breaks 18.6 Sr–O (2.57 to 2.85 Å), 3.1 Hf–O (2.06 Å) and 3.1 Pt–O (2.01 Å) bonds per nm², besides 3.1 Sr–O (3.23 Å) contacts, for the two new faces together.", "The slab's two sides differ, so its energy and stress are their means, and any pair of numbers is in the order of the terminations.", "The slab is bare and stoichiometric. A learned potential (PET-OMat) chose its cut and starting positions, from which r²SCAN relaxed it, with its middle held. A reconstruction may have been missed.", "The values leave out spin–orbit coupling.", "The remaining notes are on the crystal's structure and ground state.", "In our tests on compounds of Rh, Ir, Pd, Pt or Au with oxygen or a halogen, the gap in r²SCAN was typically 30 to 50% narrower than HSE06's, which may itself be too wide."], "caution": "Some of these results are doubtful; see the notes after them.", "structure": {"cell": {"a": 5.694, "b": 5.668, "c": 9.832, "beta": 125.3}, "sites": [["Sr", "4e", 0.2453, 0.0197, 0.749], ["Pt", "2a", 0, 0, 0], ["Hf", "2d", 0.5, 0, 0.5], ["O", "4e", 0.1914, 0.2265, 0.4705], ["O", "4e", 0.2428, 0.7209, 0.4697], ["O", "4e", 0.3043, 0.007, 0.2471]], "relaxed_in": "r²SCAN", "starting_structure": "a guess, made by putting other elements into another crystal's structure, and relaxing or resizing it with learned potentials", "slab": {"atoms": 60, "thickness_A": 24.1, "surface_cell": {"a": 5.67, "b": 5.69, "gamma": 90.0}}}, "values": {"mean_surface_energy_J_per_m2": 1.45, "ionisation_energy_eV": [3.28, 5.41], "electron_affinity_eV": [1.07, 3.19], "ionisation_energy_hse06_eV": [4.13, 6.03], "electron_affinity_hse06_eV": [0.6, 2.5], "filled_surface_states_above_valence_top_eV": 0.81, "empty_surface_states_below_conduction_bottom_eV": 1.05, "mean_tensile_surface_stress_averaged_over_directions_N_per_m": 1.3, "outer_atoms_move_out_from_slab_middle_A": [{"O": 0.05, "Sr": -0.15}, {"O": -0.19}]}, "ground_state": {"method": "r²SCAN", "program": "dft", "energy_above_hull_meV_per_atom": 0, "magnetic_order": "none"}, "notes_on_the_results": {"notes": ["The slab has a gap of at most 0.4 eV, because its faces have states of their own or charge passes between them. Moments or a larger reconstruction could widen the gap and lower the energy."]}, "run_times": {"this_property": ["The learned potential PET-OMat, first guess at the structure, which DFT may not use (20 atoms): 11 s on 4 vCPUs (AMD EPYC).", "The learned potential PET-OMat, screening and relaxations of candidate slabs, 3 runs (at most 128 atoms): from 83 s (1 face) to 12 min (14 faces) on 16 vCPUs, summing to 15 min.", "r²SCAN single point, 13 runs: from 9 s (40 atoms, 9 k-points, cell with vacuum) to 2.3 min (60 atoms, 100 k-points, cell with vacuum) on 16 vCPUs, summing to 11 min.", "r²SCAN single point, 3 runs: from 27 s (20 atoms, 48 k-points) to 78 s (40 atoms, 6 k-points, cell with vacuum) on 4 vCPUs (Intel Xeon), summing to 3.0 min.", "r²SCAN relaxation in a fixed cell, 6 runs (cell with vacuum): from 17 s (40 atoms, 9 k-points, 6 steps) to 2.2 min (60 atoms, 16 k-points, 8 steps) on 16 vCPUs, summing to 6.1 min.", "r²SCAN single point with band energies, 3 runs (60 atoms, cell with vacuum): from 82 s (25 k-points, bands at 38 k-points) to 6.8 min (20 k-points, bands at 29 k-points) on 16 vCPUs, summing to 10 min.", "r²SCAN single point with band energies, 2 runs (20 atoms, bands at 1 k-point): 22 s (36 k-points) and 24 s (32 k-points) on 4 vCPUs (Intel Xeon).", "HSE06 single point with band energies (20 atoms, 32 k-points, bands at 2 k-points): 29 s on 16 vCPUs (AMD EPYC).", "HSE06 single point, 3 runs (40 atoms, cell with vacuum): from 74 s to 1.9 min (both of those: 6 k-points) on 16 vCPUs (Intel Xeon), summing to 4.7 min.", "Together these used 13 vCPU-hours.", "These runs were for 3 cuts of its faces together."]}}